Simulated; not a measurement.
{"formula": "BiSI", "space_group": "Pnma", "property": "the gap and the moments in a hybrid functional", "method": {"name": "a hybrid functional, starting from the crystal as relaxed in r²SCAN+rVV10", "program": "dft", "settings": {"hybrid": "r2SCAN0"}, "run_in": "r²SCAN0", "as_run": ["The DFT code calculated the crystal as relaxed in r²SCAN+rVV10, with no atom moved, in r²SCAN0, which has 25% exact exchange at every range, with the rest of exchange and correlation from r²SCAN."], "in_general": "Bands and any moments are made self-consistent in the hybrid from the ground state's magnetic order, with atoms held and without spin–orbit coupling. The less a crystal screens, the more exact exchange it needs. In our tests against 125 nonmagnetic solids' measured gaps, HSE06 was mostly nearer where PBE0 gave under 5 eV, which averaged 0.5 too wide. PBE0 was nearer above. Beyond 6.5 eV both fell short. The DFT code gives the levels and the moments, and our own scripts find the band edges among them.", "caveats": ["Spin–orbit coupling, which is left out, may narrow this gap. In our tests on 266 insulators with bismuth, pooled over methods from PBE and r²SCAN to hybrids and G₀W₀, it took 0.45 eV off the gap in the median, and up to 1.7."]}, "notes": ["The DFT code calculated the crystal as relaxed in r²SCAN+rVV10, with no atom moved, in r²SCAN0, which has 25% exact exchange at every range, with the rest of exchange and correlation from r²SCAN."], "values": {"band_gap_by_r²SCAN0_in_eV": 3.32}, "structure": {"cell": {"a": 8.578, "b": 4.174, "c": 10.357}, "sites": [["Bi", "4c", 0.1298, 0.25, 0.1232], ["S", "4c", 0.3409, 0.25, 0.4521], ["I", "4c", 0.5094, 0.25, 0.8287]], "relaxed_in": "r²SCAN+rVV10", "starting_structure": "a measured one from the Crystallography Open Database"}, "notes_on_the_results": {"notes": ["Band gap (r²SCAN0): 3.32 eV, indirect, from a point near k = (0, 0, 0.41) to a point near k = (0.25, 0, 0.42). At their nearest, the two edges' k-points lie 0.18 Å⁻¹ apart. The least direct gap is 3.35 eV, at a point near k = (0.21, 0, 0.4). Spin–orbit coupling, which is left out, may narrow this gap. In our tests on 266 insulators with bismuth, pooled over methods from PBE and r²SCAN to hybrids and G₀W₀, it took 0.45 eV off the gap in the median, and up to 1.7. r²SCAN+rVV10's own gap is 2.07 eV, and its least direct gap is 2.09 eV. Here k is in the reciprocal axes of the conventional cell."]}, "run_times": {"this_calculation": ["r²SCAN0 single point with band energies (12 atoms, 32 k-points, bands at 6 k-points): 81 s on 16 vCPUs (Intel Xeon)."]}}